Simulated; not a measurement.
{"formula": "V4C2P", "space_group": "Cmcm", "property": "orbital make-up of the electronic states", "method": {"name": "r²SCAN, with Löwdin's projections of the states", "program": "our DFT code", "known_error": "In our tests on 61 crystals, our DFT code and VASP agreed within 0.05 eV on a centre and 1 point on a share nine times in ten, but another choice of orbitals often changes a share by 10 to 60% of itself, and typically moves a centre by 0.1 eV, or by 0.3 for an early metal's d and 0.7 for a metal's p."}, "notes": ["Our DFT code projects the states on free atoms' orbitals, made orthogonal by Löwdin's method, and our own script averages over energy, so counts and shares are approximate.", "A shell's centre is the mean energy of the middle 80% of its filled states, over all its element's atoms, and its marks are the means around their 10% and 90% points. Its count includes its share of the bonds, so a formally empty shell has one too.", "Energies are from the Fermi level, and states are counted down to −17 eV. A shell may have gaps between its marks, so its centre is a mean and needn't be a level. Weight in a distant band can pull a mark far out, and the centre too.", "Densities of states are of both spins, and are converged to about 5%, except beside narrow peaks and in dips. Those at the Fermi level are averaged over about 0.1 eV, so beside a steep edge they take in its tail.", "The rest of the states lies in shells that aren't named, such as most elements' outer s, or in no orbital, as between the atoms. Most metals' empty p shells aren't projected on, so their neighbours' counts and shares take in part of that weight."], "structure": {"cell": {"a": 3.063, "b": 9.691, "c": 10.055}, "sites": [["V", "4a", 0, 0, 0], ["V", "4c", 0, 0.4304, 0.25], ["V", "8f", 0, 0.2643, 0.6109], ["C", "8f", 0, 0.3648, 0.0616], ["P", "4c", 0, 0.1102, 0.25]], "relaxed_in": "r²SCAN", "starting_structure": "a calculated one from the Alexandria database"}, "values": {"filled_shells": {"V 3d": {"electrons_per_atom": 3.9, "centre_eV": -2.9, "lower_mark_eV": -7.1, "upper_mark_eV": -0.5}, "C 2p": {"electrons_per_atom": 3.3, "centre_eV": -4.6, "lower_mark_eV": -6.4, "upper_mark_eV": -3.1}, "P 3p": {"electrons_per_atom": 3.7, "centre_eV": -5.14, "lower_mark_eV": -6.9, "upper_mark_eV": -3.1}}, "states_at_the_fermi_level_per_eV_per_atom": 0.62, "mean_states_per_eV_per_atom_in_ranges_from_the_fermi_level": {"−1.5 to 0 eV": 0.48, "−0.3 to 0 eV": 0.6, "0 to 0.3 eV": 0.66, "0 to 1.5 eV": 0.94}, "shares_at_the_fermi_level_percent": {"V 3d": 90, "C 2p": 4, "P 3p": 2, "the rest": 4}, "states_at_the_fermi_level_per_eV_per_atom_of_its_element": {"V 3d": 0.98, "C 2p": 0.079, "P 3p": 0.086}}, "ground_state": {"method": "r²SCAN", "program": "our DFT code", "energy_above_hull_meV_per_atom": 37, "magnetic_order": "none"}, "notes_on_the_results": {"notes": ["Within 1.5 eV of the Fermi level the density of states, per eV and atom and averaged over about 0.1 eV, is highest (1.31) at the upper end of that range. Within 1.5 eV of the Fermi level it is lowest (0.32) at −1.05 eV."]}, "run_times": {"this_property": ["Our DFT code, r²SCAN single point with density of states (14 atoms, 576 k-points, 3,388-point k-mesh for the density of states): 41 s on 16 vCPUs (AMD EPYC)."]}}